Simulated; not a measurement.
{"formula": "La6In5Sn", "space_group": "Cmmm", "property": "Bader charges", "method": {"name": "r²SCAN, with Bader's analysis of the density", "program": "our DFT code", "known_error": "In our tests on over 100 crystals, our DFT code's and VASP's mean charges of an element differed by 0.01 e in the median, and by about 0.3 e at most, in perchlorates, where our DFT code's match a calculation with all the electrons."}, "notes": ["Sites are numbered by element in the order of the structure's list, and are given only where an element's atoms differ by 0.05 e or more.", "A Bader charge is not an oxidation state: in a salt it's usually smaller, and in an alloy it also counts how the atoms share the space.", "Our own script averages the atoms' charges, and gives any maximum of the density on a bond between two like atoms of a non-metal or metalloid to those atoms.", "Electrons between the atoms, as in an electride, count as an atom's unless the density has a maximum there.", "The values leave out spin–orbit coupling."], "values": {"mean_charges_e": {"La": 1.2, "In": -1.14, "Sn": -1.49}, "charges_of_unlike_sites_e": {"In1": -1.15, "In2": -1.17, "In3": -1.1}, "mean_basin_volumes_Å3": {"La": 26.3, "In": 35.1, "Sn": 38.1}}, "structure": {"cell": {"a": 5.588, "b": 16.812, "c": 7.905}, "sites": [["La", "4k", 0, 0, 0.2545], ["La", "8n", 0, 0.3356, 0.2488], ["In", "2b", 0.5, 0, 0], ["In", "4i", 0, 0.1671, 0], ["In", "4j", 0, 0.1725, 0.5], ["Sn", "2c", 0.5, 0, 0.5]], "relaxed_in": "r²SCAN", "starting_structure": "a calculated one from the Alexandria database"}, "ground_state": {"method": "r²SCAN", "program": "our DFT code", "energy_above_hull_meV_per_atom": 49, "magnetic_order": "none"}, "run_times": {"this_property": ["Our DFT code, r²SCAN single point with Bader charges (12 atoms, 300 k-points): 17 s on 16 vCPUs (AMD EPYC)."]}}